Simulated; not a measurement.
{"formula": "ScZr2Ni4Ge4", "space_group": "Immm", "property": "plasma frequency and Fermi velocity", "method": {"name": "r²SCAN", "program": "The DFT code and BoltzTraP2 26.3.1", "known_error": "In our tests on 28 metals, its plasma frequencies missed the measured ones by 13% in the median and were mostly too high, most of all in the magnets Fe and FeSn, at 1.7 and 2.6 times the measured."}, "notes": ["BoltzTraP2 interpolated the bands from 520 irreducible k-points. The sums over the Fermi surface are at 300 K, without spin–orbit coupling. The plasma frequency is Drude's, unscreened. All electrons are taken to have one mean free path λ, which isn't calculated. Correlations that make electrons heavier are left out."], "structure": {"cell": {"a": 3.918, "b": 6.509, "c": 12.937}, "sites": [["Sc", "2a", 0, 0, 0], ["Zr", "4j", 0.5, 0, 0.372], ["Ni", "8l", 0, 0.3001, 0.3219], ["Ge", "4h", 0, 0.1993, 0.5], ["Ge", "4i", 0, 0, 0.2131]], "relaxed_in": "r²SCAN", "starting_structure": "a calculated one from the Open Quantum Materials Database"}, "values": {"plasma_frequency_eV": 2.29, "rms_fermi_velocity_1e5_m_per_s": 2.29, "resistivity_times_mean_free_path_1e-16_ohm_m2": 26.6, "lowest_plasma_frequency_eV": 1.6, "highest_plasma_frequency_eV": 2.64, "resistivity_times_mean_free_path_along_best_axis_1e-16_ohm_m2": 19.2, "resistivity_times_mean_free_path_along_worst_axis_1e-16_ohm_m2": 38.1}, "ground_state": {"method": "r²SCAN", "program": "dft", "energy_above_hull_meV_per_atom": 0, "magnetic_order": "none"}, "notes_on_the_results": {"notes": ["The plasma frequency is 2.64 eV along b, 2.49 along a and 1.60 along c, with a root mean square of 2.29. On their own k-mesh, these sums have 0.57 states per eV and atom at the Fermi level.", "The resistivity times λ is 19.2 × 10⁻¹⁶ Ω m² along b, 29.0 along a and 38.1 along c, with a harmonic mean of 26.6."]}, "run_times": {"this_property": ["r²SCAN single point with band energies, 5 runs (11 atoms, 288 k-points): from 8 s (bands at 77 k-points) to 21 s (bands at 320 k-points) on 16 vCPUs, summing to 83 s.", "BoltzTraP2, band interpolation and Boltzmann transport, 3 runs (11 atoms, 6 bands): from 3 s (77 irreducible k-points) to 4 s (520 irreducible k-points) on 4 vCPUs (AMD EPYC), summing to 11 s.", "Together these used 23 vCPU-minutes."]}}